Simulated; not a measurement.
{"material": "amorphous Hf₀.₈Be₀.₂O₁.₁N₀.₄₇ on Si", "family": "amorphous insulators on silicon, germanium and other cubic channels", "design": {"channel": "Si", "host": "Hf", "guest": "Be", "share": 0.2, "nitrogen": 0.3}, "what": "one periodic stack of amorphous Hf₀.₈Be₀.₂O₁.₁N₀.₄₇ and Si(001), with two interfaces", "formula": "Be9Hf37N26O60Si88", "method": "A stack is periodic, with two abrupt interfaces on Si(001), and has no native oxide, interlayer, hydrogen or fixed charge. The insulator has just enough extra anions to take the electrons of the faces' cut bonds. The insulator was melted and quenched between the faces by the learned potential PET-MAD, with every mass set to 25 u, under restraints that keep the channel whole, its back bonds free of anions, the anions apart and the film unpolarised. Then r²SCAN relaxed it for up to about eight steps at one k-point, with the channel's inner planes held, and lined up the two sides by the potentials at their atoms. The insulator's edges are medians over 6 cells of the glass alone, which PET-MAD quenched and r²SCAN relaxed. They are from PBE0 with 1/ε∞ of exact exchange, in one snapshot of PET-MAD's zero-point and 300 K vibrations. The channel's edges are HSE06's at r²SCAN's lattice, with the valence edge raised as spin–orbit coupling raises r²SCAN's. The code is our DFT code, but for the channel's lattice and spin–orbit shift and the glass's ε∞, which are VASP's.", "check_against_measurements": {"summary": "This method failed its check, against internal photoemission from one group on 12 channels and photoemission from seven groups on silicon. Between channels, a change in the insulator's conduction edge over the channel's valence edge was 0.68 eV off (root mean square), where 0.5 was allowed and predicting no change gives 0.70. A change of insulator was 0.69 eV off for electrons, against 0.64, and 0.87 for holes, against 0.92. Without silica, both were about twice as far off as predicting no change. Against internal photoemission, the conduction edges of insulators other than silica lay 0.5 eV too low on silicon, on average, and 0.5 eV too high on germanium. Barriers for holes were 0.7 eV too high on average, and Al₂O₃'s and HfO₂'s on silicon 0.9 to 2.3 eV too high. Nine of the alloy channels weren't compared, SiGe among them. The channel's gap, which the barrier for electrons subtracts, is unchecked, as are the density, the permittivity and the bonds.", "properties": {}}, "caveats": ["The potential feels no long-range field, and it sets where the ions near the interface end up, and so the interface's dipole. Melting eight pairs again in r²SCAN moved their mean barriers by up to 0.7 eV, and the standard errors leave that out.", "A stack has a gap if r²SCAN gives it over 0.3 eV at its one k-point. The others are averaged in, and the mean is unsound if they are the majority.", "By our own rule, a cell is partly crystallised if its cations' strongest Bragg peak is over half a perfect crystal's. Glassy ones have 0.15 to 0.4 of it, and some lie between.", "The hybrid's gaps of these glasses can miss those of real films by about 2 eV either way. Silica's is 9.9 eV against a measured 8.9 (Afanas'ev and Stesmans, 2000)."], "against_photoemission": "This very pair wasn't compared. In the check's HfO₂ on Si, the insulator's conduction edge over the channel's valence edge is 0.65 eV below the median of 3 series of measurements (whose values span 0.1 eV), and the barrier for holes is 1.12 eV above the median of 6 series of measurements (whose values span 0.6 eV). In the check's Hf₀.₉Si₀.₁O₂ on Si, the insulator's conduction edge over the channel's valence edge is 0.25 eV below one group's measured value, and the barrier for holes is 0.63 eV above one group's measured value. Nitrogen moves the valence edge, and this design may miss by another amount.", "this_stack": {"electron_barrier_ev": 1.341, "hole_barrier_ev": 1.84, "r2scan_gap_at_one_k_point_ev": 0.411}, "mean_of_all_stacks": {"electron_barrier_ev": 1.17, "hole_barrier_ev": 2.009, "percent_with_a_gap": 80.0}, "partly_crystallised": false, "strongest_bragg_peak_of_the_cations": 0.207, "mean_atom_of_the_channel_faces": {"bonds_to_insulator_anions": 1.938, "bonds_to_insulator_cations": 0.0, "bonds_along_the_face": 0.125, "share_with_under_four_bonds": 0.0}, "largest_force_left_ev_angstrom": 0.093, "quench_ps": 14.1, "structure_from_learned_potential": {"lattice_angstrom": [[10.88, 0.0, 0.0], [0.0, 10.88, 0.0], [0.0, 0.0, 29.421]], "sites_fractional": [["Si", 0.0143, 0.0242, 0.4642], ["Si", 0.2354, 0.2129, 0.4515], ["Si", 0.008, 0.4827, 0.4625], ["Si", 0.2688, 0.7837, 0.4669], ["Si", 0.4855, 0.9933, 0.4619], ["Si", 0.7861, 0.2868, 0.4725], ["Si", 0.5194, 0.538, 0.4637], ["Si", 0.7458, 0.7402, 0.4673], ["Si", 0.1308, 0.3706, 0.4126], ["Si", 0.3803, 0.1136, 0.4087], ["Si", 0.1203, 0.8761, 0.4191], ["Si", 0.3717, 0.6359, 0.4184], ["Si", 0.6301, 0.3805, 0.4241], ["Si", 0.8715, 0.1349, 0.42], ["Si", 0.6329, 0.8795, 0.4198], ["Si", 0.8817, 0.6238, 0.4202], ["Si", 0.998, 0.249, 0.3693], ["Si", 0.2443, 0.9932, 0.368], ["Si", 0.9993, 0.7501, 0.3718], ["Si", 0.2552, 0.5036, 0.3704], ["Si", 0.506, 0.2562, 0.3718], ["Si", 0.7525, 0.0041, 0.3721], ["Si", 0.5035, 0.7557, 0.3717], ["Si", 0.7523, 0.5007, 0.3726], ["Si", 0.125, 0.125, 0.3236], ["Si", 0.375, 0.375, 0.3236], ["Si", 0.125, 0.625, 0.3236], ["Si", 0.375, 0.875, 0.3236], ["Si", 0.625, 0.125, 0.3236], ["Si", 0.875, 0.375, 0.3236], ["Si", 0.625, 0.625, 0.3236], ["Si", 0.875, 0.875, 0.3236], ["Si", 0.0, 0.0, 0.2773], ["Si", 0.25, 0.25, 0.2773], ["Si", 0.0, 0.5, 0.2773], ["Si", 0.25, 0.75, 0.2773], ["Si", 0.5, 0.0, 0.2773], ["Si", 0.75, 0.25, 0.2773], ["Si", 0.5, 0.5, 0.2773], ["Si", 0.75, 0.75, 0.2773], ["Si", 0.125, 0.375, 0.2311], ["Si", 0.375, 0.125, 0.2311], ["Si", 0.125, 0.875, 0.2311], ["Si", 0.375, 0.625, 0.2311], ["Si", 0.625, 0.375, 0.2311], ["Si", 0.875, 0.125, 0.2311], ["Si", 0.625, 0.875, 0.2311], ["Si", 0.875, 0.625, 0.2311], ["Si", 0.0, 0.25, 0.1849], ["Si", 0.25, 0.0, 0.1849], ["Si", 0.0, 0.75, 0.1849], ["Si", 0.25, 0.5, 0.1849], ["Si", 0.5, 0.25, 0.1849], ["Si", 0.75, 0.0, 0.1849], ["Si", 0.5, 0.75, 0.1849], ["Si", 0.75, 0.5, 0.1849], ["Si", 0.125, 0.125, 0.1387], ["Si", 0.375, 0.375, 0.1387], ["Si", 0.125, 0.625, 0.1387], ["Si", 0.375, 0.875, 0.1387], ["Si", 0.625, 0.125, 0.1387], ["Si", 0.875, 0.375, 0.1387], ["Si", 0.625, 0.625, 0.1387], ["Si", 0.875, 0.875, 0.1387], ["Si", 0.9995, 0.9992, 0.093], ["Si", 0.2505, 0.25, 0.0925], ["Si", 0.9974, 0.4982, 0.0902], ["Si", 0.2454, 0.754, 0.0925], ["Si", 0.5006, 0.9979, 0.0913], ["Si", 0.755, 0.2482, 0.0899], ["Si", 0.5042, 0.4954, 0.092], ["Si", 0.748, 0.7535, 0.0923], ["Si", 0.1192, 0.3645, 0.0446], ["Si", 0.3764, 0.1246, 0.0458], ["Si", 0.1238, 0.8809, 0.0449], ["Si", 0.3684, 0.6229, 0.0503], ["Si", 0.6407, 0.3817, 0.0435], ["Si", 0.8839, 0.1204, 0.0433], ["Si", 0.6291, 0.8794, 0.0435], ["Si", 0.8702, 0.629, 0.0459], ["Si", 0.0477, 0.1973, 0.9963], ["Si", 0.2159, 0.0382, 0.0007], ["Si", 0.9755, 0.7747, 0.0007], ["Si", 0.2683, 0.4754, 0.0046], ["Si", 0.4932, 0.2684, 0.0023], ["Si", 0.7736, 0.9878, 0.9937], ["Si", 0.5138, 0.7233, 0.0062], ["Si", 0.7535, 0.5256, 0.9889], ["N", 0.836, 0.8068, 0.7968], ["O", 0.8572, 0.5275, 0.6767], ["N", 0.3097, 0.1493, 0.6664], ["O", 0.0201, 0.6955, 0.954], ["Be", 0.6199, 0.953, 0.8577], ["O", 0.6698, 0.3629, 0.6878], ["O", 0.2689, 0.9079, 0.8533], ["O", 0.1307, 0.1508, 0.7473], ["N", 0.767, 0.2501, 0.5299], ["O", 0.9231, 0.62, 0.8699], ["O", 0.5177, 0.0339, 0.8846], ["Hf", 0.7894, 0.4575, 0.7435], ["Hf", 0.8496, 0.4475, 0.8467], ["O", 0.8731, 0.058, 0.7668], ["Hf", 0.5746, 0.6611, 0.9151], ["N", 0.9814, 0.8143, 0.5872], ["Be", 0.6507, 0.7337, 0.7036], ["Hf", 0.568, 0.6087, 0.558], ["N", 0.7129, 0.5023, 0.579], ["Hf", 0.3367, 0.0396, 0.8946], ["O", 0.2384, 0.5426, 0.582], ["Hf", 0.9993, 0.7126, 0.8138], ["O", 0.3074, 0.324, 0.7732], ["N", 0.3386, 0.3205, 0.5845], ["Hf", 0.9678, 0.2193, 0.7737], ["O", 0.0534, 0.3541, 0.8143], ["O", 0.9726, 0.8512, 0.8716], ["O", 0.14, 0.6497, 0.7716], ["O", 0.5087, 0.7866, 0.5731], ["O", 0.474, 0.768, 0.9548], ["O", 0.5526, 0.1875, 0.6054], ["O", 0.2494, 0.3954, 0.8629], ["O", 0.1262, 0.125, 0.4739], ["O", 0.555, 0.4124, 0.7655], ["N", 0.2222, 0.7676, 0.5221], ["N", 0.4921, 0.7388, 0.7132], ["O", 0.5181, 0.2392, 0.9463], ["Hf", 0.3607, 0.3719, 0.9231], ["Hf", 0.1979, 0.4772, 0.8011], ["Hf", 0.899, 0.9858, 0.8335], ["O", 0.9836, 0.7343, 0.7103], ["Hf", 0.6438, 0.1213, 0.5556], ["O", 0.0556, 0.596, 0.6401], ["O", 0.5012, 0.4843, 0.9041], ["Be", 0.7626, 0.2426, 0.6881], ["N", 0.2337, 0.5048, 0.9492], ["N", 0.6917, 0.5466, 0.8329], ["O", 0.8131, 0.328, 0.7943], ["N", 0.4965, 0.5718, 0.6236], ["Hf", 0.6537, 0.1772, 0.9012], ["Hf", 0.4361, 0.2126, 0.7938], ["N", 0.5096, 0.0767, 0.5111], ["O", 0.8881, 0.3234, 0.6018], ["N", 0.867, 0.8695, 0.9743], ["O", 0.1577, 0.3394, 0.6505], ["Hf", 0.489, 0.9057, 0.7433], ["Hf", 0.1097, 0.257, 0.8759], ["Hf", 0.3219, 0.7291, 0.8261], ["Be", 0.383, 0.1547, 0.5278], ["Hf", 0.2368, 0.2691, 0.711], ["Be", 0.551, 0.3358, 0.7196], ["Hf", 0.4965, 0.1306, 0.6662], ["N", 0.3872, 0.8816, 0.4791], ["O", 0.719, 0.0766, 0.9533], ["O", 0.1319, 0.4424, 0.7275], ["Be", 0.9079, 0.8665, 0.5406], ["O", 0.9978, 0.4102, 0.8967], ["N", 0.2804, 0.8118, 0.6128], ["N", 0.3693, 0.5629, 0.7887], ["O", 0.9565, 0.0025, 0.5164], ["O", 0.107, 0.2819, 0.5527], ["Be", 0.8965, 0.3374, 0.9335], ["O", 0.6604, 0.5915, 0.7241], ["O", 0.7849, 0.3107, 0.8935], ["N", 0.0434, 0.0851, 0.6077], ["N", 0.3784, 0.3691, 0.9938], ["N", 0.1704, 0.6371, 0.8533], ["Be", 0.783, 0.3739, 0.5678], ["Hf", 0.9762, 0.3911, 0.656], ["Hf", 0.2386, 0.4039, 0.5348], ["O", 0.8444, 0.4129, 0.9734], ["O", 0.6301, 0.64, 0.4857], ["O", 0.5287, 0.1985, 0.7316], ["Hf", 0.3441, 0.4566, 0.6295], ["O", 0.8141, 0.7953, 0.511], ["Hf", 0.7131, 0.9458, 0.6508], ["O", 0.5242, 0.2849, 0.849], ["O", 0.0985, 0.5144, 0.5047], ["N", 0.0296, 0.1196, 0.8377], ["O", 0.3047, 0.0677, 0.5597], ["Hf", 0.2129, 0.0011, 0.7934], ["O", 0.7474, 0.9957, 0.5845], ["O", 0.3179, 0.2599, 0.4961], ["O", 0.3744, 0.0556, 0.7607], ["O", 0.3039, 0.6086, 0.6822], ["O", 0.7081, 0.1192, 0.6745], ["N", 0.8971, 0.9169, 0.6643], ["Hf", 0.1319, 0.6159, 0.7053], ["O", 0.0039, 0.2277, 0.943], ["Hf", 0.8913, 0.8909, 0.736], ["N", 0.511, 0.946, 0.6657], ["Hf", 0.443, 0.7656, 0.6433], ["O", 0.5743, 0.9029, 0.8053], ["Hf", 0.6692, 0.7405, 0.8205], ["O", 0.293, 0.1383, 0.8348], ["N", 0.7083, 0.7275, 0.6467], ["Hf", 0.5182, 0.4859, 0.8329], ["Hf", 0.357, 0.8874, 0.5502], ["O", 0.0559, 0.8934, 0.7836], ["N", 0.8971, 0.299, 0.7087], ["O", 0.2694, 0.9812, 0.9534], ["O", 0.9091, 0.5504, 0.7837], ["Be", 0.9846, 0.9501, 0.6196], ["Hf", 0.9043, 0.7285, 0.6454], ["O", 0.4146, 0.3887, 0.6919], ["Hf", 0.1505, 0.7124, 0.5818], ["N", 0.4865, 0.6833, 0.8526], ["Hf", 0.855, 0.763, 0.9137], ["O", 0.3194, 0.8427, 0.7708], ["O", 0.8993, 0.3868, 0.4793], ["Hf", 0.4539, 0.5584, 0.7285], ["O", 0.2601, 0.2068, 0.9162], ["N", 0.6897, 0.809, 0.8836], ["O", 0.4565, 0.5102, 0.5148], ["O", 0.7581, 0.6095, 0.9379], ["Hf", 0.0966, 0.5688, 0.9102], ["O", 0.7014, 0.8668, 0.7216], ["Hf", 0.6794, 0.5353, 0.6459], ["O", 0.6001, 0.6022, 0.991], ["Hf", 0.2177, 0.1762, 0.6071], ["Hf", 0.9618, 0.1742, 0.5594], ["O", 0.7359, 0.0516, 0.857]]}, "structure_after_r2scan": {"lattice_angstrom": [[10.88, 0.0, 0.0], [0.0, 10.88, 0.0], [0.0, 0.0, 29.421]], "sites_fractional": [["Si", 0.0122, 0.0264, 0.4624], ["Si", 0.2322, 0.216, 0.451], ["Si", 0.0048, 0.4853, 0.4614], ["Si", 0.2654, 0.7847, 0.4647], ["Si", 0.4815, 0.9933, 0.46], ["Si", 0.7834, 0.2896, 0.4704], ["Si", 0.5166, 0.5392, 0.4612], ["Si", 0.7431, 0.7405, 0.4653], ["Si", 0.1292, 0.3738, 0.4123], ["Si", 0.3769, 0.1163, 0.4081], ["Si", 0.1173, 0.8769, 0.418], ["Si", 0.3685, 0.6372, 0.417], ["Si", 0.6278, 0.3819, 0.4227], ["Si", 0.87, 0.1366, 0.419], ["Si", 0.6314, 0.8814, 0.4192], ["Si", 0.8799, 0.6253, 0.4193], ["Si", 0.9983, 0.2493, 0.3689], ["Si", 0.2433, 0.9933, 0.3675], ["Si", 0.9983, 0.7499, 0.3707], ["Si", 0.255, 0.5032, 0.3694], ["Si", 0.505, 0.256, 0.3709], ["Si", 0.7524, 0.004, 0.3712], ["Si", 0.5034, 0.7561, 0.371], ["Si", 0.7523, 0.5013, 0.3717], ["Si", 0.125, 0.125, 0.3236], ["Si", 0.375, 0.375, 0.3236], ["Si", 0.125, 0.625, 0.3236], ["Si", 0.375, 0.875, 0.3236], ["Si", 0.625, 0.125, 0.3236], ["Si", 0.875, 0.375, 0.3236], ["Si", 0.625, 0.625, 0.3236], ["Si", 0.875, 0.875, 0.3236], ["Si", 0.0, 0.0, 0.2773], ["Si", 0.25, 0.25, 0.2773], ["Si", 0.0, 0.5, 0.2773], ["Si", 0.25, 0.75, 0.2773], ["Si", 0.5, 0.0, 0.2773], ["Si", 0.75, 0.25, 0.2773], ["Si", 0.5, 0.5, 0.2773], ["Si", 0.75, 0.75, 0.2773], ["Si", 0.125, 0.375, 0.2311], ["Si", 0.375, 0.125, 0.2311], ["Si", 0.125, 0.875, 0.2311], ["Si", 0.375, 0.625, 0.2311], ["Si", 0.625, 0.375, 0.2311], ["Si", 0.875, 0.125, 0.2311], ["Si", 0.625, 0.875, 0.2311], ["Si", 0.875, 0.625, 0.2311], ["Si", 0.0, 0.25, 0.1849], ["Si", 0.25, 0.0, 0.1849], ["Si", 0.0, 0.75, 0.1849], ["Si", 0.25, 0.5, 0.1849], ["Si", 0.5, 0.25, 0.1849], ["Si", 0.75, 0.0, 0.1849], ["Si", 0.5, 0.75, 0.1849], ["Si", 0.75, 0.5, 0.1849], ["Si", 0.125, 0.125, 0.1387], ["Si", 0.375, 0.375, 0.1387], ["Si", 0.125, 0.625, 0.1387], ["Si", 0.375, 0.875, 0.1387], ["Si", 0.625, 0.125, 0.1387], ["Si", 0.875, 0.375, 0.1387], ["Si", 0.625, 0.625, 0.1387], ["Si", 0.875, 0.875, 0.1387], ["Si", 0.0004, 0.998, 0.0925], ["Si", 0.2514, 0.2492, 0.0923], ["Si", 0.9995, 0.4969, 0.0905], ["Si", 0.2465, 0.7544, 0.0919], ["Si", 0.5024, 0.9936, 0.0903], ["Si", 0.7617, 0.2445, 0.0906], ["Si", 0.4978, 0.4985, 0.0941], ["Si", 0.7513, 0.7519, 0.092], ["Si", 0.1182, 0.3629, 0.0445], ["Si", 0.3746, 0.1204, 0.0458], ["Si", 0.1261, 0.8823, 0.0434], ["Si", 0.3654, 0.6192, 0.0493], ["Si", 0.612, 0.3545, 0.0521], ["Si", 0.883, 0.1176, 0.0423], ["Si", 0.6304, 0.8718, 0.0421], ["Si", 0.8803, 0.6322, 0.0456], ["Si", 0.0446, 0.1984, 0.9966], ["Si", 0.2142, 0.04, 0.9992], ["Si", 0.9777, 0.7795, 0.9991], ["Si", 0.2637, 0.4738, 0.0036], ["Si", 0.48, 0.263, 0.9991], ["Si", 0.7705, 0.9865, 0.9933], ["Si", 0.5282, 0.699, 0.0086], ["Si", 0.7641, 0.5458, 0.9865], ["N", 0.8359, 0.816, 0.7939], ["O", 0.8504, 0.5331, 0.6737], ["N", 0.3056, 0.1556, 0.6644], ["O", 0.0201, 0.702, 0.9519], ["Be", 0.6163, 0.9547, 0.8549], ["O", 0.6639, 0.3703, 0.6845], ["O", 0.2616, 0.9094, 0.8509], ["O", 0.1271, 0.1595, 0.7468], ["N", 0.7611, 0.2527, 0.5274], ["O", 0.9209, 0.6297, 0.8682], ["O", 0.513, 0.0339, 0.8825], ["Hf", 0.7815, 0.4626, 0.7409], ["Hf", 0.8481, 0.4539, 0.8454], ["O", 0.8726, 0.0683, 0.7647], ["Hf", 0.576, 0.6585, 0.9061], ["N", 0.977, 0.8175, 0.5856], ["Be", 0.6482, 0.7409, 0.7009], ["Hf", 0.5612, 0.6113, 0.5552], ["N", 0.7064, 0.5059, 0.5766], ["Hf", 0.3315, 0.041, 0.8915], ["O", 0.2356, 0.5491, 0.5794], ["Hf", 0.9961, 0.7199, 0.8114], ["O", 0.3089, 0.326, 0.7732], ["N", 0.3316, 0.328, 0.5838], ["Hf", 0.9632, 0.2306, 0.7723], ["O", 0.037, 0.3694, 0.8163], ["O", 0.9712, 0.8615, 0.8686], ["O", 0.1381, 0.6556, 0.7703], ["O", 0.5056, 0.7902, 0.5698], ["O", 0.4904, 0.7365, 0.9568], ["O", 0.5462, 0.1921, 0.6016], ["O", 0.2341, 0.3994, 0.8629], ["O", 0.1239, 0.1268, 0.473], ["O", 0.5609, 0.4221, 0.7623], ["N", 0.2168, 0.774, 0.5198], ["N", 0.488, 0.7458, 0.7096], ["O", 0.5117, 0.2365, 0.9446], ["Hf", 0.352, 0.3742, 0.9204], ["Hf", 0.1936, 0.4806, 0.8001], ["Hf", 0.8962, 0.996, 0.8308], ["O", 0.9808, 0.7403, 0.7085], ["Hf", 0.639, 0.1234, 0.553], ["O", 0.0506, 0.5946, 0.6391], ["O", 0.4902, 0.4862, 0.9004], ["Be", 0.7577, 0.25, 0.6852], ["N", 0.2264, 0.5043, 0.9483], ["N", 0.6856, 0.5549, 0.8374], ["O", 0.8056, 0.3369, 0.7926], ["N", 0.4909, 0.5773, 0.6211], ["Hf", 0.6508, 0.1755, 0.9002], ["Hf", 0.4363, 0.2105, 0.7914], ["N", 0.5031, 0.0748, 0.5098], ["O", 0.8823, 0.3277, 0.5989], ["N", 0.8682, 0.873, 0.9733], ["O", 0.1516, 0.3431, 0.6504], ["Hf", 0.4903, 0.912, 0.7391], ["Hf", 0.0931, 0.2665, 0.8782], ["Hf", 0.3165, 0.734, 0.8229], ["Be", 0.3791, 0.155, 0.5259], ["Hf", 0.2352, 0.274, 0.7103], ["Be", 0.5461, 0.3432, 0.717], ["Hf", 0.4923, 0.1384, 0.6633], ["N", 0.3847, 0.8803, 0.4761], ["O", 0.7161, 0.0751, 0.9525], ["O", 0.1288, 0.4442, 0.7288], ["Be", 0.9052, 0.8685, 0.5384], ["O", 0.9819, 0.4212, 0.9], ["N", 0.2785, 0.8179, 0.6096], ["N", 0.3661, 0.5648, 0.7866], ["O", 0.9532, 0.003, 0.5142], ["O", 0.1026, 0.286, 0.5506], ["Be", 0.8804, 0.3418, 0.934], ["O", 0.6578, 0.6039, 0.724], ["O", 0.7803, 0.3111, 0.8924], ["N", 0.0377, 0.0895, 0.6049], ["N", 0.374, 0.3701, 0.9911], ["N", 0.1678, 0.6392, 0.8509], ["Be", 0.7766, 0.3766, 0.5652], ["Hf", 0.9702, 0.3966, 0.6529], ["Hf", 0.2351, 0.4083, 0.533], ["O", 0.8116, 0.41, 0.9747], ["O", 0.626, 0.6412, 0.483], ["O", 0.5277, 0.2057, 0.7289], ["Hf", 0.3363, 0.4642, 0.6284], ["O", 0.8103, 0.7952, 0.5094], ["Hf", 0.7095, 0.9518, 0.6479], ["O", 0.5227, 0.2877, 0.8459], ["O", 0.0931, 0.5203, 0.5038], ["N", 0.0202, 0.134, 0.8375], ["O", 0.2995, 0.0724, 0.5583], ["Hf", 0.2154, 0.0026, 0.789], ["O", 0.7425, 0.9988, 0.5818], ["O", 0.3157, 0.2618, 0.4953], ["O", 0.3714, 0.0605, 0.7539], ["O", 0.2968, 0.6122, 0.6817], ["O", 0.7044, 0.1271, 0.6705], ["N", 0.8925, 0.9207, 0.6619], ["Hf", 0.1253, 0.6174, 0.7044], ["O", 0.994, 0.2344, 0.9443], ["Hf", 0.8899, 0.9006, 0.7332], ["N", 0.5082, 0.954, 0.6624], ["Hf", 0.4409, 0.7722, 0.6397], ["O", 0.5722, 0.9084, 0.8025], ["Hf", 0.6714, 0.7464, 0.8151], ["O", 0.2995, 0.1335, 0.8306], ["N", 0.704, 0.7337, 0.6448], ["Hf", 0.5161, 0.4847, 0.8293], ["Hf", 0.3547, 0.8934, 0.5472], ["O", 0.0535, 0.903, 0.7807], ["N", 0.8913, 0.307, 0.7068], ["O", 0.2693, 0.9844, 0.9518], ["O", 0.8973, 0.5605, 0.7818], ["Be", 0.9801, 0.9537, 0.6174], ["Hf", 0.8993, 0.7318, 0.6438], ["O", 0.4118, 0.3958, 0.691], ["Hf", 0.1473, 0.7185, 0.579], ["N", 0.4834, 0.6903, 0.8478], ["Hf", 0.8551, 0.7752, 0.9109], ["O", 0.3175, 0.8485, 0.7678], ["O", 0.8965, 0.389, 0.4781], ["Hf", 0.4508, 0.5661, 0.7267], ["O", 0.2507, 0.2074, 0.9124], ["N", 0.6901, 0.8142, 0.8789], ["O", 0.4525, 0.5111, 0.512], ["O", 0.7551, 0.6252, 0.9382], ["Hf", 0.0944, 0.5744, 0.9087], ["O", 0.6965, 0.8751, 0.7197], ["Hf", 0.6732, 0.5392, 0.6431], ["O", 0.6181, 0.5691, 0.0032], ["Hf", 0.2129, 0.1811, 0.6056], ["Hf", 0.958, 0.179, 0.5566], ["O", 0.7311, 0.0563, 0.8547]]}, "definitions": "The barrier for holes is the channel's valence edge less the insulator's, and that for electrons is the insulator's conduction edge less the channel's. By our own rule, the glass's valence edge passes over one filled level for every 20 anions, which in oxides usually puts it 0.2 to 0.7 eV under the highest, and with nitrogen can put it further. Its conduction edge passes over up to as many empty levels that are spread over fewer than ten atoms.", "run_times": ["r²SCAN and HSE06 on the channel's crystal in our DFT code (8 atoms): 26 s on 16 vCPUs (Intel Xeon).", "melt, quench and vibrations of the glass with PET-MAD, 6 runs (108 atoms): 1,067 to 4,446 s each on 4 vCPUs (AMD EPYC, Intel Xeon).", "r²SCAN relaxation of the glass in our DFT code, 6 runs (108 atoms): 284 to 1,120 s each on 16 vCPUs (AMD EPYC, Intel Xeon).", "levels of the glass in our DFT code, once with HSE06 and twice with dielectric-dependent PBE0, 6 runs (108 atoms): 566 to 834 s each on 16 vCPUs (AMD EPYC, Intel Xeon).", "melt and quench of the insulator on the channel with PET-MAD, 10 runs (220 atoms): 476 to 1,952 s each on 16 vCPUs (AMD EPYC, Intel Xeon).", "r²SCAN relaxation of the stack in our DFT code, 10 runs (220 atoms): 134 to 892 s each on 16 vCPUs (AMD EPYC, Intel Xeon)."]}